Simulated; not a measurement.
{"reaction": "[TiF(H₂O)₅]²⁺ ⇌ [TiF(OH)(H₂O)₄]⁺ + H⁺", "what": "Loss of a proton from Ti(III) with 1 × fluoride, at a net charge of +2", "ligand": {"name": "fluoride", "as_a_neutral_molecule": "HF", "SMILES_without_its_movable_protons,_and_with_its_donors_numbered": "[F-:1]"}, "about": "An equilibrium in water at 25 °C and infinite dilution, of the sort that decides what wet etches, cleans and polishes dissolve and keep in solution. A complex here has one central atom, and is given in its lowest form found, with whatever number of bound waters that has. Ions and ligands are crossed to fill series, so many of these species would really precipitate, polymerise or react further, or form too slowly to be seen, and none of that is considered.", "series": ["Loss of a proton from M(III) with 1 × fluoride, at a net charge of +2", "Loss of a proton from Ti(III) with 1 × L, at a net charge of +2", "Loss of a proton from Ti(III) with n × fluoride, at a net charge of +3 − n", "Loss of a proton from Ti(III) with 1 × fluoride, at a net charge of q"], "method": {"solvent": "There are two models of the water, both inside a continuum. The fuller one gives each solute 12 explicit outer waters, beyond any that are bound to its centre. The other has no outer waters. The continuum has no hydrogen bonds, and hydrates small or highly charged ions too weakly, so without outer waters a reaction that neutralises charge is often too favourable by many powers of ten.", "structures": "The learned potential OrbMol-v2, with a cheap continuum and corrections from DFT, searched the number of bound waters, the donors, the protons' places, the shape and the conformation. The lowest forms were then relaxed in B3LYP-D4 by PySCF, in C-PCM water with SMD's radii, with def2-SVP on H to F, def2-TZVP on heavier atoms (less the main groups' f functions), and diffuse functions on N, chalcogens and halogens. They were ranked by their free energy in ωB97M-V, the main method, less 8 kJ/mol for each bound water, which is our estimate of its gain from outer waters. The lowest was given outer waters, as were any close second and any likely form with one or two more bound waters, which may last only among outer ones. The lowest of those was then taken, by that method and the potential's vibrations, or by DFT's own where those were in doubt. It's used in every method. The model with no outer waters uses the form from which that cluster was begun, which needn't be its own lowest. Except under its clusters, a species is described below as it is with no outer waters.", "outer_waters": "The learned potential searched about 250 arrangements of the outer waters on that form, and B3LYP-D4 relaxed the whole of the likeliest cluster in which the solute keeps its protons and ligands. Its vibrations are from one-sided differences of DFT's forces, less the potential's estimate of their anharmonic error. A solute X has the chemical potential of X(H₂O)₁₂, less that of (H₂O)₁₂ at a twelfth of the liquid's concentration. One minimum so stands for the liquid's many arrangements. Bound waters may come off as it relaxes, which leaves more than 12 outer ones, and those further ones are subtracted at water's own chemical potential. The solute's conformation isn't searched again among the waters, so it may keep an inner hydrogen bond that they would really open. A free ligand, or an ion with only water's ligands, usually has the mean of two or three independent searches. Any CCSD(T) value with outer waters is ωB97M-V's, plus what CCSD(T) changes in the reaction without them, in which each proton is for this counted as H₃O⁺ less H₂O. There is none if a species has another form among the waters.", "free_energies": "All methods share the terms for nuclear motion: a rigid rotor with B3LYP-D4's unscaled harmonic vibrations, from differences of its forces, with Grimme's free-rotor entropy for modes under about 100 cm⁻¹. Small imaginary wavenumbers, which waters' nearly free turns often give, count as real. The terms include the spin's multiplicity and the symmetry number, which for a complex and its clusters is that of its donors on the nearest ideal polyhedron, halved if it's chiral and its ligand isn't. A linear complex has the whole molecule's, if that is larger. Other forms, conformers and orbital degeneracy aren't counted. Solutes are at 1 mol/L, and water is the pure liquid.", "stand_ins": "So it searched again, with a closed-shell element standing in for the centre, for the outer waters of [TiF(H₂O)₅]²⁺, and for the outer waters of [TiF(OH)(H₂O)₄]⁺. DFT relaxed both results with the real element, and the second was taken if it was clearly lower or a new form.", "energies": "Final energies are single points by PySCF, in the def2-TZVPD basis with density fitting, in SMD's continuum of water at 25 °C, with SMD18's radii for Br and I and at least 2 Å for each metal. Elements past Kr have def2's scalar-relativistic core potentials, and there is no other relativity, no spin–orbit coupling and no counterpoise correction. The second continuum is C-PCM, with 1.2 times the van der Waals radii (1.32 Å for H, and at least 2.4 Å for metals) and no surface tensions. The values in a vacuum are on the same structures. There most ions with two or more negative charges don't bind their last electrons, which only the basis holds in. Open shells are unrestricted. Several fillings of the centre's open shell were tried where its levels lie close.", "water": "With outer waters, a water molecule's chemical potential is the step from (H₂O)₁₂ to (H₂O)₁₃, by the means of about 16 searches of each. Without them, it's that of one molecule in the continuum, at 55.34 mol/L.", "protons": "With outer waters, the proton's chemical potential is calculated, as the step from (H₂O)₁₂ to H⁺(H₂O)₁₂. Without them it isn't calculated: its hydration free energy is −1112.5 kJ/mol, which Tissandier and colleagues derived from measurements (as given by Kelly, Cramer and Truhlar, J. Phys. Chem. B 111, 408).", "properties": "Charges, spins and Wiberg's bond orders are of ωB97M-V's orbitals in SMD, in intrinsic atomic orbitals that are built on the free atoms' Hartree–Fock orbitals. The frontier levels are that calculation's too, where the lowest empty one is often a diffuse state, and the dipole is about the centre of mass.", "tests": "Of 464 species that were searched again with twice the starts, 13 came out over 14 kJ/mol lower with outer waters, which is 2.5 powers of ten in a constant, and 13 as much higher. The largest fall was 25 kJ/mol. Of 925 searches of outer waters on ions that had several, 1 ended over 25 kJ/mol above their middle one, or the lower of two. Such a stray is left out, but wouldn't be noticed in a complex with a ligand, which nearly always has only one. In 189 reactions with no outer waters, ωB97M-V/def2-QZVPPD was 2.9 kJ/mol from the main method on average (4.2% of their free energies' mean size). In 189 reactions with no outer waters, ωB97M-V by Psi4 was 0.9 kJ/mol from the main method on average (1.3% of their free energies' mean size).", "runs": "The runs below include those on rival forms, whose warnings needn't apply to the forms that are used."}, "results": [{"model": "with 12 outer waters", "equation": "[TiF(H₂O)₅]²⁺ ⇌ [TiF(OH)(H₂O)₄]⁺ + H⁺", "known_error": "Against 183 pKa values of complexes and oxoacids that were measured, or follow from measured constants, ωB97M-V's values with 12 outer waters were 1.6 powers of ten off on average (26% of their mean size), with a mean error of −0.3. The other methods' average misses were: PBE0-D3(BJ) 2.2, r²SCAN-D4 2.6, CCSD(T) 2.1 (on 81). Between like-charged cases that differ only in the ion or the ligand, the 1548 changes were off by 55% of their measured mean size, and 90% of the 1221 of a power of ten or more had the right sign. Within one oxidation state, the 563 changes were off by 80% of their measured mean size, and 85% of the 362 of a power of ten or more had the right sign. The check of ωB97M-V, whose marks were 2 powers of ten, 50% and 85%, was missed. For the 27 with this case's charges, the mean error was −0.4, with a standard deviation of 1.6. Too few have this ion or this ligand to give an error for those.", "scatter": "Independent searches of one solute's outer waters scatter by about 6 kJ/mol, which here is a standard deviation of about 1.4 in the value.", "pKa": {"ωB97M-V": 3.6, "PBE0-D3(BJ)": 2.5, "r²SCAN-D4": 1.0}, "agreement": "The 3 methods agree in sign, and span 2.6, or 72% of ωB97M-V's value. They share the structures and the model of the water, whose errors aren't in that spread."}, {"model": "with no outer waters", "equation": "[TiF(H₂O)₅]²⁺ ⇌ [TiF(OH)(H₂O)₄]⁺ + H⁺", "known_error": "Against 184 pKa values of complexes and oxoacids that were measured, or follow from measured constants, ωB97M-V's values with no outer waters were 3.7 powers of ten off on average (61% of their mean size), with a mean error of −1.6. The other methods' average misses were: PBE0-D3(BJ) 3.7, r²SCAN-D4 3.6, LC-ωPBE-D3(BJ) 3.8, CCSD(T) 4.3 (on 98). Between like-charged cases that differ only in the ion or the ligand, the 1583 changes were off by 91% of their measured mean size, and 87% of the 1256 of a power of ten or more had the right sign. Within one oxidation state, the 564 changes were off by 118% of their measured mean size, and 85% of the 363 of a power of ten or more had the right sign. The check of ωB97M-V, whose marks were 2 powers of ten, 50% and 85%, was missed. For the 27 with this case's charges, the mean error was −3.1, with a standard deviation of 2.6. Too few have this ion or this ligand to give an error for those.", "pKa": {"ωB97M-V": 0.3, "PBE0-D3(BJ)": 3.0, "r²SCAN-D4": 1.2, "LC-ωPBE-D3(BJ)": 3.5}, "agreement": "The 4 methods agree in sign, and span 3.2. They share the structures and the model of the water, whose errors aren't in that spread.", "in_another_continuum": {"ωB97M-V in C-PCM": -5.8}}], "free_energy's_parts_kJ_per_mol": {"ωB97M-V energy in a vacuum": 471.4, "ωB97M-V SMD solvation": 696.4, "the protons' cited hydration": -1112.5, "B3LYP-D4 nuclear motion, with spin and symmetry": -53.5, "total with no outer waters": 1.7, "ωB97M-V change to the model with outer waters": 19.1, "total with 12 outer waters": 20.8}, "species": [{"species": "[TiF(H₂O)₅]²⁺", "spin": "doublet", "spins_tried": ["doublet"], "ωB97M-V_⟨S²⟩": 0.751, "coordination_number": 6, "shape": "octahedral", "opposite_each_other": ["F and H₂O", "H₂O and H₂O", "H₂O and H₂O"], "bonds_to_the_centre": [{"donor": "F", "B3LYP-D4_lengths_Å": [1.812], "ωB97M-V_bond_orders": [0.81]}, {"donor": "H₂O", "B3LYP-D4_lengths_Å": [2.083, 2.085, 2.1, 2.101, 2.166], "ωB97M-V_bond_orders": [0.38, 0.38, 0.36, 0.36, 0.3]}], "ωB97M-V_charges_e": {"Ti": 1.49, "F": -0.51, "H₂O, on average": 0.21}, "ωB97M-V_spin_on_the_centre": 1.0, "most_positive_proton": {"on": "O", "ωB97M-V_charge_e": 0.448, "B3LYP-D4_bond_length_Å": 0.972}, "ωB97M-V_levels_eV": {"highest filled": -9.443, "lowest empty": 0.315}, "ωB97M-V_dipole_D": 13.45, "ωB97M-V_SMD_solvation_energy_kJ_per_mol": -1026.8, "B3LYP-D4_zero_point_energy_kJ_per_mol": 326.3, "symmetry_number": 4, "searched": {"relaxations by the learned potential": 132, "constitutions ranked by DFT": 6, "forms that DFT began to relax": 6}, "other_forms": [{"form": "[TiF(H₂O)₆]²⁺", "spin": "doublet", "shape": "pentagonal bipyramidal", "donors": {"F": 1, "H₂O": 6}, "free_energy_above_it_with_no_outer_waters_kJ_per_mol": {"ωB97M-V": 28.7, "PBE0-D3(BJ)": 34.7, "r²SCAN-D4": 25.8, "LC-ωPBE-D3(BJ)": 37.0}}], "B3LYP-D4_harmonic_wavenumbers_cm⁻¹": "94 96 112 117 131 148 157 160 172 174 183 189 191 203 227 236 248 268 295 348 360 394 408 419 562 587 591 608 619 622 1575 1578 1578 1579 1584 3733 3734 3734 3736 3743 3809 3810 3810 3811 3818", "B3LYP-D4_atoms_Å": "Ti 0.000 0.000 0.000; F 0.868 1.532 0.430; O -1.895 0.670 0.552; O -0.361 0.626 -1.973; O 1.684 -1.038 -0.654; O -1.047 -1.822 -0.526; O 0.249 -0.819 1.917; H -0.499 -0.923 2.529; H 1.844 -1.244 -1.590; H -1.253 0.862 -2.277; H -2.340 0.397 1.372; H -1.915 -2.007 -0.131; H -2.586 0.909 -0.088; H -0.562 -2.665 -0.538; H 0.097 0.218 -2.727; H 2.129 -1.722 -0.125; H 0.857 -1.558 2.085", "its_clusters_with_outer_waters": [{"hydrogen_bonds_given_to_the_outer_waters": 10, "hydrogen_bonds_taken_from_them": 0, "ωB97M-V_charge_on_them_e": 0.81, "B3LYP-D4_bonds_to_the_centre_Å": {"F": [1.84], "H₂O": [2.093, 2.107, 2.11, 2.112, 2.116]}, "ωB97M-V_chemical_potential_less_that_with_no_outer_waters_kJ_per_mol": -50.0}], "the_first_cluster's_B3LYP-D4_atoms_Å": "Ti 0.000 0.000 0.000; F 0.162 1.797 0.360; O -2.056 -0.124 0.443; O -0.446 0.422 -2.001; O 2.060 -0.235 -0.424; O -0.144 -2.062 -0.431; O 0.417 -0.567 1.989; H -0.340 -0.981 2.472; H 2.277 -0.634 -1.309; H -1.262 0.956 -2.217; H -2.234 -0.579 1.304; H -0.750 -2.432 -1.123; H -2.691 -0.498 -0.224; H 0.564 -2.736 -0.247; H -0.290 -0.223 -2.736; H 2.521 -0.777 0.265; H 1.237 -1.116 2.097; O 1.773 -3.866 0.101; H 1.488 -4.751 0.373; H 2.360 -3.988 -0.694; O 2.737 -1.839 1.651; H 2.518 -2.699 1.225; H 3.547 -1.969 2.200; O -1.836 -2.887 -2.354; H -2.626 -2.361 -2.065; H -2.122 -3.811 -2.412; O -4.811 0.499 -3.153; H -5.671 0.898 -2.942; H -4.895 0.177 -4.065; O -0.028 -1.513 -3.831; H -0.246 -1.390 -4.767; H -0.710 -2.122 -3.455; O 4.996 -2.091 3.204; H 5.690 -2.638 2.802; H 4.820 -2.514 4.060; O 2.513 -1.398 -2.817; H 1.630 -1.467 -3.257; H 3.077 -0.904 -3.432; O -2.007 -1.384 2.854; H -2.232 -2.326 2.887; H -2.391 -0.978 3.672; O -2.559 1.959 -2.465; H -3.370 1.494 -2.775; H -2.384 2.642 -3.130; O -3.750 -1.257 -1.340; H -4.472 -1.716 -0.883; H -4.187 -0.650 -1.987; O 3.377 -3.890 -2.059; H 3.157 -4.534 -2.749; H 3.099 -3.013 -2.423; O -3.007 -0.146 5.059; H -3.927 -0.379 5.264; H -2.517 -0.356 5.871"}, {"species": "[TiF(OH)(H₂O)₄]⁺", "spin": "doublet", "spins_tried": ["doublet"], "ωB97M-V_⟨S²⟩": 0.752, "coordination_number": 6, "shape": "octahedral", "opposite_each_other": ["F and OH", "H₂O and H₂O", "H₂O and H₂O"], "bonds_to_the_centre": [{"donor": "F", "B3LYP-D4_lengths_Å": [1.879], "ωB97M-V_bond_orders": [0.63]}, {"donor": "OH", "B3LYP-D4_lengths_Å": [1.859], "ωB97M-V_bond_orders": [0.9]}, {"donor": "H₂O", "B3LYP-D4_lengths_Å": [2.139, 2.2, 2.205, 2.229], "ωB97M-V_bond_orders": [0.33, 0.28, 0.28, 0.27]}], "ωB97M-V_charges_e": {"Ti": 1.41, "F": -0.61, "H₂O, on average": 0.16, "OH": -0.45}, "ωB97M-V_spin_on_the_centre": 0.99, "most_positive_proton": {"on": "O", "ωB97M-V_charge_e": 0.44, "B3LYP-D4_bond_length_Å": 0.971}, "ωB97M-V_levels_eV": {"highest filled": -8.423, "lowest empty": 0.434}, "ωB97M-V_dipole_D": 5.19, "ωB97M-V_SMD_solvation_energy_kJ_per_mol": -330.4, "B3LYP-D4_zero_point_energy_kJ_per_mol": 291.9, "symmetry_number": 4, "searched": {"relaxations by the learned potential": 132, "constitutions ranked by DFT": 6, "forms that DFT began to relax": 6}, "B3LYP-D4_harmonic_wavenumbers_cm⁻¹": "76i 41i 91 102 108 111 123 141 147 166 171 178 179 247 255 273 282 307 320 365 401 416 425 522 560 568 578 582 645 1571 1574 1576 1579 3744 3746 3747 3753 3818 3819 3822 3827 3852", "B3LYP-D4_atoms_Å": "Ti 0.000 0.000 0.000; F 0.101 1.504 -1.121; O 0.355 1.374 1.688; O -0.139 -1.234 -1.816; O -0.400 -1.420 1.131; O 2.113 -0.328 -0.056; O -2.181 0.463 0.005; H 0.033 2.284 1.578; H 0.002 1.074 2.542; H -0.523 -0.806 -2.600; H -0.623 -2.071 -1.714; H -1.156 -1.812 1.588; H 2.472 -1.113 -0.501; H 2.653 -0.185 0.738; H -2.512 0.942 -0.771; H -2.770 -0.302 0.111", "its_clusters_with_outer_waters": [{"hydrogen_bonds_given_to_the_outer_waters": 9, "hydrogen_bonds_taken_from_them": 4, "ωB97M-V_charge_on_them_e": 0.37, "B3LYP-D4_bonds_to_the_centre_Å": {"F": [1.895], "OH": [1.95], "H₂O": [2.104, 2.138, 2.183, 2.237]}, "ωB97M-V_chemical_potential_less_that_with_no_outer_waters_kJ_per_mol": -37.9}], "the_first_cluster's_B3LYP-D4_atoms_Å": "Ti 0.000 0.000 0.000; F 0.444 1.435 -1.156; O 0.324 1.325 1.646; O -0.207 -1.132 -1.855; O -0.692 -1.478 1.066; O 1.975 -0.654 0.318; O -2.152 0.597 -0.123; H -0.520 1.583 2.100; H 0.962 0.986 2.315; H -0.648 -0.594 -2.567; H -0.727 -1.970 -1.795; H -1.643 -1.681 1.012; H 2.250 -1.558 -0.011; H 2.262 -0.573 1.257; H -2.408 1.203 -0.867; H -2.723 -0.209 -0.199; O 2.140 -0.163 3.020; H 1.453 -0.740 3.435; H 2.811 0.014 3.696; O 0.149 -3.933 0.404; H -0.118 -3.035 0.750; H 0.066 -4.549 1.148; O -1.680 -3.424 -1.547; H -1.812 -4.061 -2.265; H -1.078 -3.854 -0.892; O -3.351 -1.815 -0.075; H -2.923 -2.465 -0.680; H -4.292 -2.041 -0.043; O -2.663 2.299 -2.152; H -3.536 2.697 -2.282; H -2.063 3.020 -1.815; O -1.391 0.413 -3.729; H -1.906 1.102 -3.247; H -2.039 -0.054 -4.277; O -2.268 0.019 4.452; H -3.053 -0.549 4.497; H -1.522 -0.590 4.230; O 2.587 -3.111 -0.492; H 2.608 -3.191 -1.458; H 1.742 -3.542 -0.211; O -0.117 -1.533 3.662; H -0.099 -2.451 3.970; H -0.335 -1.575 2.685; O -2.211 1.820 2.399; H -2.330 1.173 3.139; H -2.409 1.339 1.567; O -0.776 3.874 -1.067; H -1.041 4.052 -0.133; H -0.219 3.068 -1.027; O -1.545 4.376 1.561; H -1.843 3.524 1.950; H -2.319 4.958 1.603"}], "run_times": ["a search by a learned potential (OrbMol-v2, with a cheap continuum), with single points and forces by B3LYP-D4 in C-PCM water in PySCF, 2 runs (19 to 20 atoms): 207 to 305 s each on 8 vCPUs (AMD EPYC, Intel Xeon).", "relaxation of the likeliest forms by B3LYP-D4 in C-PCM water, in PySCF, 2 runs (19 to 20 atoms): 841 to 966 s each on 8 vCPUs (AMD EPYC, Intel Xeon).", "a search by a learned potential (OrbMol-v2, with a cheap continuum), with single points by B3LYP-D4 in C-PCM water in PySCF (3 atoms): 18 s on 8 vCPUs (AMD EPYC).", "relaxation of the likeliest forms by B3LYP-D4 in C-PCM water, in PySCF (3 atoms): 17 s on 4 vCPUs (AMD EPYC).", "vibrations by B3LYP-D4 in C-PCM water, in PySCF (3 atoms): 5 s on 4 vCPUs (AMD EPYC).", "def2-TZVPD single points in PySCF, in four functionals in SMD water, and in ωB97M-V also in C-PCM and a vacuum, 9 runs (3 to 20 atoms): 11 to 637 s each on 4 vCPUs (AMD EPYC).", "vibrations by B3LYP-D4 in C-PCM water, in PySCF, 3 runs (16 to 20 atoms): 167 to 352 s each on 16 vCPUs (AMD EPYC, Intel Xeon).", "a search of outer waters by a learned potential (OrbMol-v2, with a cheap continuum), 2 runs (52 to 53 atoms): 986 to 1,272 s each on 32 vCPUs (AMD EPYC).", "relaxation with outer waters by B3LYP-D4 in C-PCM water, in PySCF, 4 runs (52 to 53 atoms): 1,051 to 1,291 s each on 16 vCPUs (AMD EPYC, Intel Xeon).", "a search of outer waters by a learned potential (OrbMol-v2, with a cheap continuum), with a closed-shell stand-in for the centre, 2 runs (52 to 53 atoms): 1,324 to 1,438 s each on 32 vCPUs (AMD EPYC).", "vibrations with outer waters by B3LYP-D4 in C-PCM water, in PySCF, 6 runs (52 to 53 atoms): 1,321 to 1,716 s each on 32 vCPUs (AMD EPYC, Intel Xeon).", "def2-TZVPD single points in PySCF, in three functionals in SMD water, 2 runs (52 to 53 atoms): 1,324 to 1,430 s each on 16 vCPUs (AMD EPYC)."]}